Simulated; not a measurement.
{"formula": "Zr3Cu4Si6", "space_group": "I4/mmm", "property": "optical response and colour of a metal", "method": {"name": "r²SCAN", "program": "dft", "known_error": "In our tests on 21 metals, its reflectance near 633 nm missed the measured one by 4 percentage points in the median, but by 19 to 28 in copper, TiN and AuAl₂, and in an earlier test by 38 in VN."}, "notes": ["The spectrum is that of independent particles, without local fields or spin–orbit coupling. The free electrons' damping isn't calculated, but taken as 0.1 eV. The transitions between bands are smeared by 0.1 eV, and their lifetimes, which would smooth peaks and dips, are left out.", "A reflectance is a flat surface's at normal incidence, and the colour is that of its mirror reflection in daylight. They and ε are means over polarisations. The film is free-standing and has that mean ε, and the sunlight is AM1.5G. The sphere is far smaller than the wavelength, and a value for a range is a mean over photon energy.", "r²SCAN puts the filled d bands of Cu too high, so any transitions from them begin too low, in a true metal by some tenths of an eV.", "The lowest plasmon is taken as the first energy at which ε₁ rises through zero with an ε₂ under 2, or under 5 if that zero is sharp. The strongest peak of energy loss can lie far higher. Over 8 eV ε₁ often grazes zero, so the plasmon can be many eV wide, and another zero could have counted. Its energy hasn't been tested against measurement."], "values": {"unscreened_plasma_energy_of_free_electrons_eV": 3.55, "least_unscreened_plasma_energy_over_polarisations_eV": 2.3, "polarisation_of_plasmon_and_onset": "across c", "lowest_plasmon_eV": 18.54, "interband_onset_eV": null, "reflectance_percent": {"450 nm": 48, "550 nm": 53, "633 nm": 57, "650 nm": 57}, "permittivity_at_633_nm": {"ε1": 0.33, "ε2": 24}, "interband_ε2": {"0.5 eV": 41, "0.75 eV": 46, "1 eV": 36, "1.25 eV": 30, "1.5 eV": 30, "2 eV": 23, "3 eV": 16, "5 eV": 11}, "colour_CIELAB": {"L*": 78, "a*": 0, "b*": 5, "C*": 5}, "sunlight_absorbed_by_an_opaque_piece_percent": 43, "daylight_through_a_10_nm_film_percent": 22, "width_of_hyperbolic_range_eV": 0.0, "absorption_of_a_small_sphere_in_water_um2_per_um3": {"400 to 700 nm": 13, "700 to 1350 nm": 4.4}, "mean_interband_ε2_from_800_to_2500_nm": 36}, "structure": {"cell": {"a": 3.713, "c": 28.19}, "sites": [["Zr", "2a", 0, 0, 0], ["Zr", "4e", 0, 0, 0.3256], ["Cu", "8g", 0, 0.5, 0.0899], ["Si", "4d", 0, 0.5, 0.25], ["Si", "4e", 0, 0, 0.1446], ["Si", "4e", 0, 0, 0.4591]], "relaxed_in": "r²SCAN", "starting_structure": "a measured one from the Crystallography Open Database"}, "ground_state": {"method": "r²SCAN", "program": "dft", "energy_above_hull_meV_per_atom": 0, "magnetic_order": "none"}, "notes_on_the_results": {"notes": ["The free electrons' plasma energy is 3.55 eV (4.0 across c and 2.3 along c). The plasmon is given for light polarised across c, where the crystal conducts best. That polarisation's ε₁ first rises through zero at 0.96 eV, but with an ε₂ of 28 that is too damped to count as a plasmon. The lowest zero that is sharp, or has little loss, is the plasmon at 18.54 eV.", "For light polarised across c, the ε₂ of the transitions between bands is already over 1 at 0.3 eV, the lowest energy that is looked at, so no onset is given. A clear window, in which it stays under 1 just above the plasmon, is looked for only where the plasmon lies under 5 eV.", "At 633 nm, depending on the polarisation, it reflects 57% across c and 55% along c, a contrast of 2 points.", "The absorption of a small sphere of it in water has no strong, clear peak between 0.5 and 5 eV, but rises to 48 μm² per μm³ by 5 eV. The sphere's plasmon needs ε₁ near −3.5 and a small ε₂.", "From 3.92 eV to 4.58 eV, ε₁ is negative for one polarisation and positive for another, and that is the widest of several such stretches. But to count as hyperbolic it has to be larger in size than ε₂ in both, and no such range is 0.05 eV wide. Within that stretch it comes nearest at 4.12 eV, where ε is −1.0 + 15i across c and 0.95 + 13i along c."]}, "run_times": {"this_property": ["r²SCAN single point with independent-particle optics (13 atoms, 288 k-points, 75 empty bands): 18 min on 4 vCPUs (AMD EPYC)."]}}